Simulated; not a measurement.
{"formula": "ZnAu2O4", "space_group": "I4_1/amd", "property": "electronic permittivity and Born charges", "method": {"name": "HSE06 perturbation theory, with the ions held, on the structure from r²SCAN", "program": "dft", "known_error": "In our tests of HSE06 on 19 crystals without moments, the electronic permittivity was typically 2% from the measured one, and at worst 35% too low."}, "notes": ["The indices and the reflectance, at normal incidence, hold well below the gap and above the vibrations, and the polarisability is by Clausius and Mossotti's relation. A single permittivity is a mean over directions, and the single index and the reflectance follow from the mean electronic permittivity. The principal indices are listed lowest first, and the birefringence is their spread.", "Tensors have x along a and y in the plane of a and b, and a Born tensor is that of the atom at its site's listed position, with a row for each direction of the field.", "The structure's stability wasn't tested in HSE06.", "The values leave out spin–orbit coupling.", "The remaining notes are on the crystal's structure and ground state.", "The gap of an oxide of Zn, Cd, In or tetravalent Sn in r²SCAN is often half the real one."], "caution": "Some of these results are doubtful; see the notes after them.", "structure": {"origin_choice": 2, "cell": {"a": 5.85, "c": 11.588}, "sites": [["Zn", "4a", 0, 0.75, 0.125], ["Au", "8d", 0, 0, 0.5], ["O", "16h", 0, 0.0238, 0.221]], "relaxed_in": "r²SCAN", "starting_structure": "a guess, made by putting other elements into another crystal's structure, and relaxing or resizing it with learned potentials"}, "values": {"electronic_permittivity": 4.78, "refractive_index": 2.19, "principal_refractive_indices": [1.816, 2.348, 2.348], "birefringence": 0.532, "reflectance_below_the_gap": 0.138, "electronic_polarisability_Å3_per_formula_unit": 13.2, "electronic_permittivity_tensor": [[5.51, 0, 0], [0, 5.51, 0], [0, 0, 3.3]], "born_charges_e": [{"site": "Zn", "mean": 2.56, "tensor": [[2.68, 0, 0], [0, 2.68, 0], [0, 0, 2.32]]}, {"site": "Au", "mean": 2.3, "tensor": [[1.75, 0, 0], [0, 4.44, 0.93], [0, 0.51, 0.71]]}, {"site": "O", "mean": -1.79, "tensor": [[-2.51, 0, 0], [0, -1.92, -0.57], [0, -0.55, -0.94]]}]}, "ground_state": {"method": "r²SCAN", "program": "dft", "energy_above_hull_meV_per_atom": 91, "magnetic_order": "none"}, "notes_on_the_results": {"notes": ["Where the gap without exact exchange is narrow or closed, as it is here, HSE06's electronic permittivity can be far off.", "The remaining notes are on the crystal's structure and ground state.", "The crystal lies 91 meV per atom above another structure of this formula, one from our own calculations in space group C2/m."]}, "run_times": {"this_property": ["HSE06 single point (14 atoms, 3×3×3 k-mesh): 20 s on 16 vCPUs (Intel Xeon).", "HSE06 DFPT permittivity and Born charges with their ground state (14 atoms, 3×3×3 k-mesh, further k-points of its own for the field's response): 83 s on 16 vCPUs (Intel Xeon).", "Together these used 27 vCPU-minutes."]}}